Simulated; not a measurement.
{"material": "amorphous SiO₂/largely crystalline HfO₂ with an oxide layer of 75% Mo and 25% P", "family": "dipole layers between amorphous silica and largely crystalline hafnia", "design": {"dopant": "Mo", "codopant": "P", "share": 25}, "added_cations_1e14_per_cm2": {"Mo": 5.44, "P": 1.81}, "method": "Learned potentials made this structure. NEP89 quenched the two films, and PET-MAD relaxed them, and then, with every mass set to 25 u, melted the middle of the stack at 5000 K, held it at 3200 K for 4.5 ps, cooled it to 1400 K in 9 ps and then to 100 K, and relaxed it. r²SCAN at 500 eV (PAW, Γ point, dipole correction) then relaxed it for up to 12 steps, towards 0.12 eV/Å. Atoms tagged 0 stayed where the potentials put them, and those tagged 2 moved as one body. The undoped stacks' and crystalline oxides' values were calculated beforehand in the DFT code, with the same PAW files. A threshold shift is the vacuum step of a blank, which is the same stack with a layer of HfO₂, less this stack's. In trials with P alone, no chain of bonds joined the silica to the hafnia in 3 of 16 cells. The shift of such a cell is that of two separate faces with the oxide between them, and not of a bonded gate stack.", "check_against_measurements": "This method missed its check: for six elements, differences between mean shifts were 0.32 V off, where 0.25 was allowed and predicting no change gives 0.44. That supports a large change's direction, and not its size. The other quantities are unchecked. No measured shift was compared for Mo. No measured shift was compared for P.", "limits": "There is no silicon channel, gate metal or fixed charge, and the layer was put at the interface by hand. The potentials have no explicit long-range electrostatics. PET-MAD's energies favour large dipoles more than r²SCAN's do, so it probably exaggerates differences between layers. The slab's free faces can set its gap. The melt's height is fixed by an assumed volume for each oxide, which the added thickness mostly repeats.", "note": "This is one small glass. Its step scatters from glass to glass by 0.6 to 1.2 V, depending on the layer, so only the mean of many is a prediction. A state's shares are as the DFT code divides it among the atoms, and another division would give other shares.", "zero_of_the_shifts": "The blank only adds HfO₂ to HfO₂, which should shift nothing, yet its vacuum step lies 0.26 ± 0.05 V from that of the stack with no layer, for an unknown cause. So the zero of these shifts is unsure by about that much, and those from the blank were mostly more negative than the measured ones. This layer's mean shift is negative from the blank and positive from the stack with no layer, so the calculation doesn't show which way it moves a threshold.", "r2SCAN": {"vacuum_step_hafnia_less_silica_eV": -1.972, "slab_gap_eV": 2.319, "highest_filled_state_shares": {"O": 0.96, "Si": 0.02, "Hf": 0.0, "Mo": 0.02, "P": 0.0}, "lowest_empty_state_shares": {"O": 0.36, "Si": 0.0, "Hf": 0.04, "Mo": 0.6, "P": 0.0}, "threshold_shift_V": 0.292, "largest_force_left_eV_per_angstrom": 0.084, "dopants": {"Mo": {"effective_coordination_number": 4.04, "oxygen_bond_angstrom": 1.789, "share_of_its_oxygens_on_Si": 0.15, "share_of_its_oxygens_on_Hf": 0.56}, "P": {"effective_coordination_number": 3.98, "oxygen_bond_angstrom": 1.534, "share_of_its_oxygens_on_Si": 0.12, "share_of_its_oxygens_on_Hf": 0.62}}, "Si_O_Si_bridges": 44, "oxygens_on_one_Si": 8, "O_O_bonds": 0}, "structure_from_the_learned_potentials": {"cell_angstrom": [10.5, 10.5, 31.0], "elements": "O O Si O O Si O Si Si O O O Si O O O O O O O O O O Si O O O O O Si Si O Si Si O O O O Si O O O O Si Si O Si Si Si O O Si Si O Si O O O Si O O O Si O Si O O Si O O O Si O O Hf O O O Hf O Hf O O O O O O Hf O O Hf O O O O O Hf O Hf O Hf O Hf O Hf Hf O Hf Hf Hf O Hf O O Hf O O Hf O Hf O Hf O O O O O O O O Hf Hf O Hf O O O O Hf O Hf O O O O Mo O O O P O P O O Mo Mo O O O O Mo O O O O O O Mo O Mo O O O O O", "tags": "1011100100000111101111000110011001011110001000101000001011010010000110101212212112111221121111211222112222122221212121221122122111121112222112121111111111111111111111111111111", "positions_angstrom": [[6.41, 6.454, 10.823], [4.267, 9.809, 8.901], [1.852, 1.445, 11.773], [0.295, 1.851, 11.573], [2.45, 1.051, 10.311], [1.011, 0.326, 6.854], [6.202, 9.382, 6.98], [7.592, 8.526, 13.321], [4.406, 6.244, 7.322], [1.91, 1.123, 5.752], [3.037, 5.492, 7.713], [6.726, 3.792, 5.293], [10.164, 8.204, 6.741], [1.242, 6.608, 9.919], [7.914, 9.964, 16.37], [1.902, 0.113, 12.687], [8.923, 3.58, 11.557], [7.624, 4.59, 7.711], [2.332, 9.046, 10.605], [6.16, 8.666, 14.06], [2.486, 2.763, 12.576], [4.49, 2.408, 10.303], [8.337, 10.475, 7.971], [10.288, 6.881, 9.282], [7.386, 8.302, 9.019], [1.991, 4.107, 9.487], [7.521, 8.582, 11.71], [5.408, 3.419, 7.574], [9.9, 5.67, 8.276], [2.415, 9.121, 12.261], [5.114, 5.83, 11.619], [10.489, 1.35, 7.559], [3.357, 1.663, 6.279], [2.155, 5.398, 10.479], [8.288, 2.269, 6.639], [1.442, 5.019, 11.866], [3.723, 5.81, 10.743], [2.216, 5.051, 14.326], [7.569, 7.552, 10.456], [9.252, 4.658, 5.789], [2.946, 2.609, 7.56], [0.332, 9.541, 6.128], [4.004, 9.054, 12.616], [2.288, 4.052, 7.888], [7.985, 3.82, 6.321], [8.599, 2.178, 9.275], [7.912, 2.872, 10.522], [4.647, 9.438, 7.36], [2.743, 10.17, 9.485], [0.233, 6.815, 6.106], [1.908, 10.267, 8.078], [6.268, 4.406, 8.564], [8.918, 1.454, 7.877], [4.84, 5.424, 5.956], [1.685, 4.088, 13.151], [10.433, 8.205, 8.355], [1.654, 7.99, 13.124], [6.75, 3.903, 10.002], [7.622, 9.087, 7.634], [9.086, 6.95, 10.375], [4.16, 0.255, 6.507], [5.475, 5.844, 8.531], [9.809, 2.648, 12.573], [4.175, 7.852, 7.113], [10.364, 5.351, 6.744], [8.543, 8.26, 6.581], [1.026, 4.237, 6.887], [4.689, 8.072, 13.699], [4.952, 6.658, 12.967], [4.233, 2.712, 5.363], [7.038, 1.806, 11.385], [5.255, 3.833, 5.978], [8.901, 1.712, 13.466], [6.75, 0.836, 25.647], [4.91, 2.641, 21.39], [6.753, 4.335, 25.657], [1.498, 0.834, 25.648], [0.445, 0.794, 22.095], [2.794, 9.576, 25.278], [0.678, 6.096, 19.997], [4.376, 7.728, 20.129], [9.52, 2.583, 23.888], [2.917, 1.098, 21.362], [7.993, 7.853, 21.587], [0.354, 4.445, 17.289], [9.191, 7.835, 25.7], [6.798, 6.082, 23.695], [1.754, 5.486, 18.23], [4.313, 2.785, 19.36], [6.795, 9.585, 23.69], [1.903, 6.949, 14.874], [3.039, 3.937, 21.669], [5.916, 4.87, 17.513], [8.213, 3.259, 17.605], [6.799, 2.592, 23.693], [8.457, 0.27, 18.863], [9.541, 3.533, 16.264], [1.546, 6.08, 23.695], [2.797, 2.579, 25.281], [6.75, 7.836, 25.649], [2.068, 5.76, 21.569], [5.986, 6.408, 19.753], [8.046, 9.582, 25.274], [4.266, 9.578, 23.888], [0.132, 0.833, 24.174], [8.047, 2.581, 25.278], [0.214, 3.518, 13.642], [8.047, 6.082, 25.28], [2.795, 6.077, 25.283], [0.132, 7.832, 24.174], [3.94, 7.829, 25.705], [6.664, 9.986, 17.91], [3.945, 4.328, 25.707], [0.554, 4.399, 22.05], [5.381, 7.83, 24.178], [5.489, 7.796, 21.96], [4.269, 6.08, 23.895], [1.92, 9.871, 21.577], [1.498, 7.829, 25.65], [0.135, 4.333, 24.178], [5.558, 0.78, 22.048], [6.741, 9.601, 21.608], [9.191, 0.83, 25.699], [9.518, 9.584, 23.882], [0.669, 10.093, 19.927], [3.939, 0.824, 25.701], [1.549, 2.589, 23.694], [3.73, 7.754, 14.942], [6.981, 1.639, 15.177], [0.211, 7.839, 21.964], [6.472, 3.026, 18.437], [5.386, 4.332, 24.182], [3.084, 3.985, 17.571], [1.39, 2.626, 21.524], [1.901, 9.582, 16.507], [4.271, 2.582, 23.894], [1.545, 9.58, 23.691], [9.194, 4.33, 25.701], [5.38, 0.83, 24.175], [5.887, 9.39, 19.815], [6.802, 6.049, 21.574], [1.502, 4.332, 25.656], [4.628, 9.888, 16.827], [9.519, 6.082, 23.891], [2.029, 6.784, 16.903], [5.333, 2.508, 11.757], [6.051, 7.964, 17.707], [1.806, 3.141, 19.482], [8.537, 9.702, 13.856], [2.993, 2.852, 18.569], [8.244, 7.039, 13.712], [8.824, 6.441, 15.028], [2.856, 7.996, 21.51], [9.37, 8.161, 19.411], [8.368, 0.694, 15.039], [6.867, 6.357, 17.782], [10.239, 6.925, 15.229], [5.588, 4.453, 22.082], [8.326, 5.974, 18.555], [7.791, 6.843, 16.128], [9.608, 7.084, 20.697], [5.965, 1.278, 17.836], [10.043, 2.232, 20.209], [6.604, 2.801, 20.34], [8.47, 0.121, 21.49], [9.739, 1.538, 15.925], [4.726, 1.415, 12.894], [9.62, 0.547, 20.178], [8.75, 4.908, 14.989], [3.09, 10.112, 17.572], [3.18, 9.12, 19.087], [2.765, 1.476, 17.868], [5.348, 4.327, 12.236], [3.212, 6.078, 19.788], [8.644, 5.526, 21.037]]}, "structure_after_r2SCAN": {"cell_angstrom": [10.5, 10.5, 31.0], "elements": "O O Si O O Si O Si Si O O O Si O O O O O O O O O O Si O O O O O Si Si O Si Si O O O O Si O O O O Si Si O Si Si Si O O Si Si O Si O O O Si O O O Si O Si O O Si O O O Si O O Hf O O O Hf O Hf O O O O O O Hf O O Hf O O O O O Hf O Hf O Hf O Hf O Hf Hf O Hf Hf Hf O Hf O O Hf O O Hf O Hf O Hf O O O O O O O O Hf Hf O Hf O O O O Hf O Hf O O O O Mo O O O P O P O O Mo Mo O O O O Mo O O O O O O Mo O Mo O O O O O", "tags": "1011100100000111101111000110011001011110001000101000001011010010000110101212212112111221121111211222112222122221212121221122122111121112222112121111111111111111111111111111111", "positions_angstrom": [[6.424, 6.479, 10.826], [4.267, 9.809, 8.901], [1.949, 1.539, 11.726], [0.425, 2.01, 11.445], [2.561, 1.093, 10.29], [1.011, 0.326, 6.854], [6.202, 9.382, 6.98], [7.628, 8.574, 13.241], [4.406, 6.244, 7.322], [1.91, 1.123, 5.752], [3.037, 5.492, 7.713], [6.726, 3.792, 5.293], [10.164, 8.204, 6.741], [1.255, 6.625, 9.898], [8.191, 10.038, 16.338], [1.913, 0.22, 12.66], [8.95, 3.614, 11.539], [7.624, 4.59, 7.711], [2.314, 9.1, 10.598], [6.205, 8.725, 13.991], [2.556, 2.848, 12.571], [4.512, 2.539, 10.266], [8.337, 10.475, 7.971], [10.288, 6.881, 9.282], [7.386, 8.302, 9.019], [1.997, 4.112, 9.491], [7.522, 8.663, 11.64], [5.408, 3.419, 7.574], [9.9, 5.67, 8.276], [2.427, 9.226, 12.24], [5.118, 5.868, 11.608], [10.489, 1.35, 7.559], [3.357, 1.663, 6.279], [2.163, 5.417, 10.459], [8.288, 2.269, 6.639], [1.437, 5.066, 11.854], [3.73, 5.814, 10.731], [2.241, 5.129, 14.307], [7.582, 7.568, 10.445], [9.252, 4.658, 5.789], [2.946, 2.609, 7.56], [0.332, 9.541, 6.128], [4.014, 9.162, 12.598], [2.288, 4.052, 7.888], [7.985, 3.82, 6.321], [8.599, 2.178, 9.275], [7.929, 2.897, 10.516], [4.647, 9.438, 7.36], [2.759, 10.195, 9.47], [0.233, 6.815, 6.106], [1.908, 10.267, 8.078], [6.268, 4.406, 8.564], [8.918, 1.454, 7.877], [4.84, 5.424, 5.956], [1.727, 4.154, 13.137], [10.433, 8.205, 8.355], [1.661, 8.096, 13.096], [6.776, 3.934, 10.006], [7.622, 9.087, 7.634], [9.094, 6.953, 10.383], [4.16, 0.255, 6.507], [5.475, 5.844, 8.531], [9.902, 2.686, 12.484], [4.175, 7.852, 7.113], [10.364, 5.351, 6.744], [8.543, 8.26, 6.581], [1.026, 4.237, 6.887], [4.714, 8.159, 13.652], [4.918, 6.74, 12.92], [4.233, 2.712, 5.363], [7.048, 1.851, 11.396], [5.255, 3.833, 5.978], [9.079, 1.612, 13.294], [7.042, 1.156, 25.507], [5.154, 2.959, 21.244], [7.045, 4.655, 25.517], [1.791, 1.154, 25.508], [0.697, 1.118, 21.954], [3.086, 9.896, 25.138], [0.882, 6.336, 19.875], [4.631, 8.026, 19.931], [9.812, 2.904, 23.748], [3.169, 1.408, 21.222], [8.274, 8.171, 21.44], [0.543, 4.575, 17.111], [9.484, 8.156, 25.56], [7.09, 6.402, 23.555], [1.865, 5.682, 18.104], [4.547, 3.085, 19.209], [7.087, 9.905, 23.55], [1.929, 7.048, 14.805], [3.285, 4.261, 21.498], [6.058, 5.058, 17.409], [8.422, 3.418, 17.408], [7.091, 2.912, 23.553], [8.676, 0.521, 18.762], [9.759, 3.639, 16.063], [1.839, 6.4, 23.555], [3.089, 2.899, 25.141], [7.043, 8.157, 25.508], [2.314, 6.088, 21.401], [6.187, 6.642, 19.639], [8.338, 9.902, 25.134], [4.559, 9.898, 23.748], [0.425, 1.153, 24.034], [8.339, 2.902, 25.138], [0.257, 3.543, 13.628], [8.339, 6.402, 25.14], [3.088, 6.397, 25.143], [0.424, 8.152, 24.034], [4.232, 8.15, 25.565], [6.854, 10.195, 17.767], [4.237, 4.648, 25.567], [0.812, 4.708, 21.914], [5.673, 8.15, 24.037], [5.76, 8.108, 21.818], [4.561, 6.4, 23.754], [2.172, 10.194, 21.431], [1.791, 8.149, 25.51], [0.428, 4.653, 24.038], [5.825, 1.096, 21.91], [6.989, 9.93, 21.473], [9.483, 1.15, 25.559], [9.81, 9.904, 23.742], [0.907, 10.383, 19.8], [4.231, 1.144, 25.561], [1.841, 2.909, 23.554], [3.764, 7.839, 14.904], [7.146, 1.614, 15.026], [0.502, 8.131, 21.819], [6.7, 3.245, 18.285], [5.678, 4.652, 24.042], [3.288, 4.276, 17.416], [1.632, 2.944, 21.372], [2.166, 9.881, 16.29], [4.564, 2.902, 23.754], [1.837, 9.9, 23.551], [9.487, 4.651, 25.561], [5.673, 1.15, 24.035], [6.142, 9.678, 19.691], [7.045, 6.356, 21.439], [1.794, 4.652, 25.516], [4.907, 10.148, 16.54], [9.811, 6.402, 23.751], [1.991, 7.038, 16.827], [5.345, 2.572, 11.729], [6.152, 8.183, 17.64], [2.05, 3.398, 19.327], [8.657, 9.655, 13.816], [3.238, 3.133, 18.402], [8.26, 7.054, 13.545], [8.851, 6.506, 14.873], [3.136, 8.355, 21.319], [9.658, 8.389, 19.231], [8.562, 0.709, 14.924], [6.982, 6.562, 17.644], [10.259, 6.998, 15.085], [5.853, 4.76, 21.949], [8.469, 6.21, 18.364], [7.814, 6.971, 15.943], [9.84, 7.388, 20.577], [6.167, 1.492, 17.721], [10.262, 2.53, 20.058], [6.839, 3.092, 20.196], [8.73, 0.423, 21.386], [9.909, 1.632, 15.771], [4.686, 1.452, 12.807], [9.857, 0.84, 20.049], [8.786, 4.978, 14.869], [3.386, 10.405, 17.318], [3.479, 9.4, 18.815], [3.045, 1.759, 17.697], [5.368, 4.379, 12.256], [3.415, 6.392, 19.628], [8.862, 5.827, 20.871]]}, "run_times": ["melt and quench of 2 cells with the learned potential PET-MAD, 64 runs (175 atoms): 2,249 to 5,786 s each on 4 vCPUs (AMD EPYC, Intel Xeon).", "r²SCAN relaxation, 127 runs (175 atoms): 171 to 1,363 s each on 16 vCPUs (AMD EPYC, Intel Xeon).", "HSE06 single point, 3 runs (175 atoms): 626 to 751 s each on 16 vCPUs (AMD EPYC).", "r²SCAN relaxation (175 atoms): 1,046 s on 16 vCPUs (Intel Xeon)."]}